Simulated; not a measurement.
{"formula": "CuSeO4·H2O", "space_group": "P-1", "property": "effective masses", "method": {"name": "r²SCAN without spin–orbit coupling or phonons, as the bare bands' conductivity masses, averaged over each edge's carriers at 300 K", "program": "The DFT code and BoltzTraP2 26.3.1", "known_error": "We have no test on magnets or on bands as narrow as its electrons' and holes', whose masses depend strongly on the functional, and whose real carriers often hop as small polarons."}, "notes": ["A carrier's mass is the harmonic mean over directions.", "The distance to the next band is the least at one k-point, among the states within 0.1 eV of the edge.", "The moments are held in their order, which a real crystal may have lost at 300 K. Another order, even of nearly the same energy, can halve or double a heavy mass.", "Values are capped at 50 mₑ. A heavier mass is only rough, and the interpolation's noise can make it far too light.", "The remaining notes are on the crystal's structure and ground state.", "r²SCAN can choose the wrong magnetic order, or give one to a crystal that really has none."], "caution": "Some of these results are doubtful; see the notes after them.", "structure": {"cell": {"a": 5.1, "b": 5.562, "c": 7.463, "alpha": 103.17, "beta": 106.22, "gamma": 98.03}, "sites": [["Cu", "1a", 0, 0, 0], ["Cu", "1h", 0.5, 0.5, 0.5], ["H", "2i", -0.0277, 0.3287, 0.3346], ["H", "2i", 0.0906, 0.522, 0.2331], ["Se", "2i", 0.4312, 0.1269, 0.7695], ["O", "2i", 0.1302, 0.3836, 0.2899], ["O", "2i", 0.2197, 0.8082, 0.1532], ["O", "2i", 0.3043, 0.8395, 0.6255], ["O", "2i", 0.3251, 0.1794, 0.9623], ["O", "2i", 0.3316, 0.3372, 0.6557]], "relaxed_in": "r²SCAN", "starting_structure": "a measured one from the Crystallography Open Database"}, "values": {"electron_mass_mₑ": "over 50", "electron_masses_by_direction_mₑ": {"along a": 30, "at 17° from [01−1]": "over 50", "at 16° from the normal to the ac plane": "over 50"}, "electron_density_of_states_mass_mₑ": 23, "effective_density_of_conduction_states_at_300_K_per_cm3": 2.7e+21, "distance_to_the_next_conduction_band_of_its_spin_eV": 0.03, "hole_mass_mₑ": 9.5, "hole_masses_by_direction_mₑ": {"at 9° from b": 4.3, "at 9° from [101]": 13, "at 22° from a": "over 50"}, "hole_density_of_states_mass_mₑ": 7.3, "effective_density_of_valence_states_at_300_K_per_cm3": 5e+20, "distance_to_the_next_valence_band_of_its_spin_eV": 0.26}, "ground_state": {"method": "r²SCAN", "program": "dft", "energy_above_hull_meV_per_atom": 0, "magnetic_order": "antiferromagnetic"}, "notes_on_the_results": {"notes": ["Electrons: 29.7 mₑ along a, 180 at 17° from [01−1] and 380 at 16° from the normal to the ac plane, with a harmonic mean of 72. Their density-of-states mass, with all bands and valleys, is 22.5 mₑ. At the edge's own wavevector, the next band of its spin lies 0.11 eV higher. Among the states within 0.1 eV of the edge, that vertical distance falls to about 0.03 eV.", "Holes: 4.27 mₑ at 9° from b, 13.0 at 9° from [101] and 290 at 22° from a, with a harmonic mean of 9.54. Their density-of-states mass, with all bands and valleys, is 7.31 mₑ. At the edge's own wavevector, the next band of its spin lies 0.36 eV lower. Among the states within 0.1 eV of the edge, that vertical distance falls to about 0.26 eV.", "The gap of these bands, 1.49 eV, is well under HSE06's, 4.29, but HSE06 can overstate the gaps of such compounds, so either may be the nearer.", "The magnetic cell is twice as large as the crystal's primitive cell. That folds the bands, so the next band can be the same one, brought from another wavevector.", "The remaining notes are on the crystal's structure and ground state.", "Without a U, the gap in r²SCAN of a compound with moments on an open d shell can be several times too narrow."]}, "run_times": {"this_property": ["r²SCAN single point with band energies, 4 runs (36 atoms, 120 k-points, spin-polarised): from 44 s (bands at 71 k-points) to 1.9 min (bands at 320 k-points) on 16 vCPUs (AMD EPYC), summing to 5.8 min.", "BoltzTraP2, band interpolation and Boltzmann transport (36 atoms, 10 bands, 196 irreducible k-points): 5 s on 4 vCPUs (AMD EPYC).", "Together these used 93 vCPU-minutes."]}}